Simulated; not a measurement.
{"formula": "Cs2Mg3F8", "space_group": "C2/m", "property": "refractive index and optical absorption", "method": {"name": "r²SCAN by independent particles, moved to HSE06's gap, without excitons, local fields, phonons or spin–orbit coupling", "program": "dft", "known_error": "In our tests on 54 crystals with direct gaps over 1.2 eV, it missed the refractive index measured below the gap by 3% on average, while Abbe numbers were about a quarter too high, and absorption near the edge was often only half the measured."}, "notes": ["The onsets rest on HSE06's gap, which is too narrow in such halides, and leave out excitons, which lower a real edge and so take back part of that error. In our tests on five, that gap lay from 1.5 eV under the measured edge of absorption to 0.3 above it.", "Coordinates of k are in the reciprocal axes of the conventional cell.", "The remaining notes are on the crystal's structure and ground state.", "The gap of a halide in r²SCAN is typically 25 to 35% too narrow, by our tests."], "structure": {"cell": {"a": 13.899, "b": 6.264, "c": 5.337, "beta": 108.28}, "sites": [["Cs", "4i", 0.2745, 0, 0.8171], ["Mg", "2a", 0, 0, 0], ["Mg", "4h", 0, 0.2581, 0.5], ["F", "4i", 0.0781, 0, 0.3952], ["F", "4i", 0.4104, 0, 0.5202], ["F", "8j", 0.0771, 0.2158, 0.8748]], "relaxed_in": "r²SCAN", "starting_structure": "a calculated one from the Alexandria database"}, "values": {"refractive_index_at_long_wavelengths": 1.42, "electronic_permittivity": 2.02, "refractive_index_at_589_nm": 1.43, "birefringence_at_long_wavelengths": 0.003, "birefringence_at_589_nm": 0.003, "abbe_number": 95, "onset_of_direct_absorption_at_1_per_μm_eV": 8.19, "onset_above_band_gap_eV": 0.2, "onset_of_direct_absorption_at_10_per_μm_eV": 9.63, "direct_absorption_at_589_nm_per_μm": 0, "efficiency_of_an_ideal_solar_cell_0.5_μm_thick_by_direct_absorption_percent": 0.0}, "ground_state": {"method": "r²SCAN", "program": "dft", "energy_above_hull_meV_per_atom": 46, "magnetic_order": "none"}, "notes_on_the_results": {"notes": ["Every transition is moved up by 1.20 eV, which makes the least direct gap 8.11 eV, as in HSE06. The band gap in HSE06 is 7.99 eV, and without phonons nothing is absorbed between the two.", "The transition across r²SCAN's least direct gap, at a point near k = (0, 0.01, 0), is allowed: its Kane energy 2|p|²/m is 1.05 eV, as a mean over polarisations. That is summed over the 2 transitions within about 0.03 eV of the lowest.", "Some polarisation reaches 1 per μm at 8.13 eV, and at 8.36 eV all of them do, a spread of 0.23 eV. The first polarisation lies nearly perpendicular to the bc plane and the last nearly perpendicular to the ab plane, 82° apart.", "Up to 15 eV, the mean ε₂, smoothed by 0.1 eV, has a peak of 2.2 at 14.4 eV."]}, "run_times": {"this_property": ["HSE06 single point with band energies (13 atoms, 30 k-points, bands at 5 k-points): 15 s on 16 vCPUs (Intel Xeon).", "r²SCAN single point with independent-particle optics (13 atoms, 84 k-points, 42-point k-mesh for the optics, 104 bands, k·p interpolation between the k-points): 50 s on 4 vCPUs (Intel Xeon).", "r²SCAN single point with independent-particle optics (13 atoms, 84 k-points, 1 k-point for the optics, 33 empty bands): 22 s on 4 vCPUs (Intel Xeon).", "Together these used 8.8 vCPU-minutes."]}}